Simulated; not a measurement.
{"formula": "Tl4Ta2S11", "space_group": "P-1", "property": "relaxed structure and ground state", "method": {"name": "OFR2", "program": "VASP 6.6.1", "in_general": "The crystal is relaxed with density functional theory in VASP, a plane-wave PAW code, using OFR2, a meta-GGA functional that takes the density's Laplacian in place of the orbitals' kinetic energy, with spin. DFT starts from a learned potential's guess (PET-MAD or PET-OMat) where that lies near the starting structure, and from the starting structure too where the guess goes far. A few collinear magnetic orders are tried wherever a moment survives, and the relaxation keeps the starting symmetry unless such an order lowers it. All this is at 0 K, for perfectly ordered crystals, without zero-point energy, spin–orbit coupling, a Hubbard U or long-range dispersion forces. VASP gives the energies, forces and stresses, and our own optimiser moves the atoms and the cell, with the stress corrected for the finite cutoff. In our tests 14 of 17 magnets with up to four atoms gave a result, for 4 to 38 core-hours each, and most larger ones hadn't after three hours on 16 CPUs. Its stress missed its energy's slope by enough to move the volumes of elemental H, Mn and Fe by 4 to 5%, and its forces on Zr were noisy by up to 0.08 eV/Å. Two elements that it doesn't take here converged in it to energies that seem too low by over 0.1 eV per atom, and a compound could do the same.", "caveats": ["Spin–orbit coupling, which is left out, may narrow this gap. In our tests on 202 insulators with thallium, pooled over methods from PBE and r²SCAN to hybrids and G₀W₀, it took 0.15 eV off the gap in the median, and up to 1.0.", "In our tests this functional took one or more elements, which it isn't run on, to energies that seem too low by over 0.1 eV per atom. A compound could do the same."]}, "structure": {"cell": {"a": 7.803, "b": 8.876, "c": 13.186, "alpha": 72.65, "beta": 89.04, "gamma": 85.56}, "sites": [["Tl", "2i", 0.0035, 0.2755, 0.385], ["Tl", "2i", 0.255, 0.5847, 0.9162], ["Tl", "2i", 0.2843, 0.0296, 0.9294], ["Tl", "2i", 0.4402, 0.2379, 0.5212], ["Ta", "2i", 0.1638, 0.8891, 0.3101], ["Ta", "2i", 0.3786, 0.6339, 0.197], ["S", "2i", 0.0283, 0.3191, 0.617], ["S", "2i", 0.0946, 0.9307, 0.7501], ["S", "2i", 0.103, 0.5635, 0.1506], ["S", "2i", 0.1082, 0.8065, 0.1298], ["S", "2i", 0.1335, 0.1389, 0.1679], ["S", "2i", 0.2278, 0.9586, 0.4581], ["S", "2i", 0.2308, 0.5985, 0.3898], ["S", "2i", 0.3878, 0.5138, 0.6848], ["S", "2i", 0.4556, 0.3493, 0.2551], ["S", "2i", 0.4626, 0.8678, 0.247], ["S", "2i", 0.4874, 0.2944, 0.9655]], "relaxed_in": "OFR2", "starting_structure": "a measured one from the Crystallography Open Database", "before_relaxation": {"space_group": "P-1", "cell": {"a": 7.837, "b": 8.902, "c": 13.176, "alpha": 72.69, "beta": 88.74, "gamma": 85.67}, "sites": [["Tl", "2i", 0.0016, 0.2809, 0.382], ["Tl", "2i", 0.249, 0.5836, 0.9148], ["Tl", "2i", 0.2805, 0.0342, 0.9317], ["Tl", "2i", 0.4362, 0.2377, 0.5264], ["Ta", "2i", 0.1626, 0.8912, 0.3095], ["Ta", "2i", 0.3792, 0.6347, 0.1955], ["S", "2i", 0.027, 0.3195, 0.6167], ["S", "2i", 0.0966, 0.9327, 0.7501], ["S", "2i", 0.104, 0.5601, 0.1519], ["S", "2i", 0.107, 0.8018, 0.13], ["S", "2i", 0.1286, 0.1423, 0.1677], ["S", "2i", 0.2274, 0.9607, 0.4554], ["S", "2i", 0.2299, 0.5995, 0.3903], ["S", "2i", 0.3858, 0.5087, 0.6865], ["S", "2i", 0.4588, 0.3504, 0.2578], ["S", "2i", 0.4595, 0.8722, 0.243], ["S", "2i", 0.4888, 0.2976, 0.967]]}}, "values": {"volume_Å3_per_atom": 25.56, "density_g_per_cm3": 5.86, "formation_energy_eV_per_atom": -0.623, "band_gap_eV": 1.48, "least_direct_gap_eV": 1.53, "magnetic_order": "none"}, "measured": ["Measured at an unlisted temperature: a = 7.837 Å, b = 8.902 Å, c = 13.176 Å, α = 72.69°, β = 88.74° and γ = 85.67° (Teske and Bensch, Zeitschrift für anorganische und allgemeine Chemie 627, 385, 2001; COD 1535383). The relaxed volume is 0.7% smaller. In the measured cell, the relaxed fractional coordinates put every atom within 0.08 Å of its measured place."], "notes_on_the_results": {"notes": ["Relaxed Tl₄Ta₂S₁₁: space group P-1, 34 atoms in the primitive cell, 25.56 Å³ per atom, 5.86 g/cm³", "Neighbours: Tl1 has 9 S at 3.05 to 3.58 Å [2 more S at 3.86 to 3.91 Å]. Tl2 has 7 S at 2.94 to 3.42 Å [1 more S at 3.71 Å]. Tl3 has 6 S at 3.00 to 3.29 Å [1 more S at 3.71 Å]. Tl4 has 8 S at 2.98 to 3.53 Å [1 more S at 3.71 Å]. Ta1 and Ta2 have 7 S at 2.29 to 2.74 Å [distorted TaS₇ pentagonal bipyramid]. S1, S2, S3 and S8 have 1 S at 2.09 to 2.11 Å, 1 Ta at 2.42 to 2.46 Å (S–S–Ta 64 to 67°) and 3 Tl at 3.05 to 3.58 Å. S4 has 1 S at 2.09 Å, 2 Ta at 2.52 and 2.74 Å and 2 Tl at 3.16 and 3.29 Å. S5 has 1 S at 2.10 Å, 1 Ta at 2.44 Å (S–S–Ta 65°) and 1 Tl at 3.53 Å. S6 and S11 have 1 Ta at 2.29 to 2.30 Å and 4 Tl at 2.94 to 3.39 Å. S7 has 1 S at 2.09 Å, 2 Ta at 2.49 and 2.72 Å and 3 Tl (1 at 3.43, 1 at 3.45 and 1 at 3.50 Å). S9 has 1 S at 2.11 Å, 1 Ta at 2.44 Å (S–S–Ta 65°) and 2 Tl at 3.13 and 3.35 Å. S10 has 2 Ta at 2.47 and 2.49 Å (86° apart) and 2 Tl at 3.00 and 3.01 Å. The shortest Ta–Ta distance is 3.39 Å, Tl–Ta 3.74 Å and Tl–Tl 3.80 Å.", "Formation energy: −0.623 eV per atom, from hcp Tl (space group P6_3/mmc), bcc Ta (space group Im-3m) and orthorhombic S₈ (space group Fddd).", "Magnetism: no moments survive from a start with parallel spins.", "Band gap (OFR2): 1.48 eV, indirect, from a point near k = (−0.15, 0.23, 0.05) to a point near k = (−0.23, 0.44, 0.53). At their nearest, the two edges' k-points lie 0.25 Å⁻¹ apart. The least direct gap is 1.53 eV, at a point near k = (0.16, −0.2, 0.03). Spin–orbit coupling, which is left out, may narrow this gap. In our tests on 202 insulators with thallium, pooled over methods from PBE and r²SCAN to hybrids and G₀W₀, it took 0.15 eV off the gap in the median, and up to 1.0. Here k is in the reciprocal axes of the conventional cell."]}, "run_times": {"this_calculation": ["The learned potential PET-MAD, first guess at the structure, which DFT may not use (34 atoms): 15 s on 4 vCPUs (Intel Xeon).", "VASP, OFR2 single point (34 atoms, 8 k-points, spin-polarised, light settings): 21 min on 16 vCPUs (AMD EPYC).", "The learned potential PET-OMat, finite-difference Hessian to precondition DFT's relaxation, 2 runs (34 atoms): 12 to 16 s each on 4 vCPUs.", "VASP, OFR2 relaxation, 2 runs (34 atoms): 28 min (24 k-points, 3 steps) and 46 min (8 k-points, 6 steps) on 32 vCPUs (AMD EPYC).", "VASP, OFR2 single point with band energies (34 atoms, 18 k-points, bands at 203 k-points): 63 min on 32 vCPUs (AMD EPYC).", "Together these used 78 vCPU-hours."]}}